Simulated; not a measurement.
{"formula": "Ca2Rh4PtSb3", "space_group": "P-4m2", "property": "Bader charges", "method": {"name": "r²SCAN, with Bader's analysis of the density", "program": "our DFT code", "known_error": "In our tests on over 100 crystals, our DFT code's and VASP's mean charges of an element differed by 0.01 e in the median, and by about 0.3 e at most, in perchlorates, where our DFT code's match a calculation with all the electrons."}, "notes": ["Sites are numbered by element in the order of the structure's list, and are given only where an element's atoms differ by 0.05 e or more.", "A Bader charge is not an oxidation state: in a salt it's usually smaller, and in an alloy it also counts how the atoms share the space.", "Our own script averages the atoms' charges, and gives any maximum of the density on a bond between two like atoms of a non-metal or metalloid to those atoms.", "Electrons between the atoms, as in an electride, count as an atom's unless the density has a maximum there.", "The values leave out spin–orbit coupling."], "values": {"mean_charges_e": {"Ca": 1.45, "Rh": -0.67, "Pt": -0.7, "Sb": 0.16}, "charges_of_unlike_sites_e": {"Rh1": -0.59, "Rh2": -0.58, "Rh3": -0.75, "Sb1": 0.31, "Sb2": 0.08}, "mean_basin_volumes_Å3": {"Ca": 14.0, "Rh": 21.2, "Pt": 22.3, "Sb": 22.8}}, "structure": {"cell": {"a": 4.309, "c": 10.961}, "sites": [["Ca", "2g", 0, 0.5, 0.2615], ["Rh", "1a", 0, 0, 0], ["Rh", "1b", 0.5, 0.5, 0], ["Rh", "2g", 0, 0.5, 0.6358], ["Pt", "1c", 0.5, 0.5, 0.5], ["Sb", "1d", 0, 0, 0.5], ["Sb", "2g", 0, 0.5, 0.8658]], "relaxed_in": "r²SCAN", "starting_structure": "a calculated one from the Alexandria database"}, "ground_state": {"method": "r²SCAN", "program": "our DFT code", "energy_above_hull_meV_per_atom": 95, "magnetic_order": "none"}, "run_times": {"this_property": ["Our DFT code, r²SCAN single point with Bader charges (10 atoms, 432 k-points): 74 s on 4 vCPUs (Intel Xeon)."]}}